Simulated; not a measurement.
{"material": "amorphous Ge₃₀Si₁₁Te₅₁S₈", "family": "selector and phase-change alloys", "design": {"base": "Te", "second": "Si", "second_percent": 11, "third": "Ge", "third_percent": 30, "fourth": "S", "fourth_percent": 8}, "nominal_atomic_percent": {"Ge": 30.0, "S": 8.0, "Si": 11.0, "Te": 51.0}, "method": "A learned potential (a NEP) cooled 6 melts of about 100 atoms (starting temperature 1200 K) at 0.7 K/ps, under 0.3 GPa, and another, PET-MAD, annealed them. r²SCAN+rVV10 then relaxed each glass's atoms and volume at 0 K. The melts were cooled under a load, which was chosen to bring six trial glasses near their measured densities. So fast a quench leaves more disorder than a real glass has, and the composition may really crystallise or unmix. VASP then calculated the cells in r²SCAN+rVV10 at one k-point, without spin. A cell counts as relaxed if no force is over 0.15 eV/Å. A learned potential proposes how the ions follow a strain or a field, and directions in which it slides are pinned. That can leave one cell's modulus a fifth too high. The moduli are Voigt's averages, an upper bound. Neighbours are counted within 0.4 Å of the sum of their covalent radii but not across four-membered rings, and their means are over the atoms. The mean bond length averages each kind of bond's median. The formation energy is from the elements' crystals and molecules, whose runs had their own cutoff and k-meshes, with no correction. The electrons' responses are plain r²SCAN's. The spectrum is of independent electrons on a finer mesh, with the empty bands raised by HSE06's shift. Tauc's line is fitted where α is 100,000 to 400,000 per cm. The index is at 1550 nm, from that spectrum alone. The index leaves out the defects' absorption, below the Tauc gap or under 0.25 eV in r²SCAN. A nearly gapless cell's index can be a fifth from the others'.", "check_against_measurements": {"summary": "Against measurements on chalcogenide films and glasses, this method's mean error, and its root-mean-square error in a change, were: density 3% low and 4% (32 cases, and 1 with no value); Young's modulus 14% low and 20% (32 cases); index 7% high and 11% (18 cases); dielectric constant κ 4% high and 24% (8 cases, and 2 with no value); Tauc gap 22% low and 29% (27 cases). Over amorphous materials of all sorts, they were 1% high and 2% for 50 bond lengths, and 1% high and 13% for 53 coordination numbers. Between like materials the Tauc gap did no better than predicting no change. There were too few cases to judge dielectric constant κ. No formation energy or thermal conductivity was compared.", "properties": {"density": {"bar": "met", "least_change_taken_as_resolved": "10%"}, "Young's modulus": {"bar": "missed, with an error in a change of 20%, against a bar of 13% and 44% for predicting no change", "least_change_taken_as_resolved": "22%"}, "refractive index": {"bar": "missed, with an error in a change of 11%, against a bar of 3.5% and 22% for predicting no change", "least_change_taken_as_resolved": "13%"}, "mean bond length": {"bar": "missed, with an error in a change of 2.7% among films, against a bar of 2% and 22% for predicting no change", "least_change_taken_as_resolved": "4%"}, "mean coordination number": {"bar": "missed, with an error in a change of 13% (15% among films), against a bar of 10% and 69% for predicting no change", "least_change_taken_as_resolved": "17%"}}, "failed": {"Tauc gap, between like materials": "an error in a change of 29%, against a bar of 9% and 24% for predicting no change"}}, "remarks": ["Tauc's line is fitted to the cells' mean r²SCAN spectrum of independent electrons, raised by that much, where α is 100,000 to 400,000 cm⁻¹."], "caution": "Some of these results are doubtful; see the notes after them.", "density_g_per_cm3": {"mean": 4.822, "standard_error": 0.036, "cells": 6}, "youngs_modulus_gpa": {"mean": 23.379, "standard_error": 1.277, "cells": 6}, "refractive_index": {"mean": 3.835, "standard_error": 0.059, "cells": 4}, "static_dielectric_constant": {"mean": 18.982, "standard_error": 1.283, "cells": 3}, "tauc_gap_ev": {"mean": 0.655, "standard_error": 0.058, "cells": 4}, "mean_coordination": {"mean": 2.837, "standard_error": 0.011, "cells": 6}, "mean_bond_length_angstrom": {"mean": 2.591, "standard_error": 0.011, "cells": 6}, "formation_energy_ev_per_atom": {"mean": -0.026, "standard_error": 0.004, "cells": 6}, "reuss_lower_bound_on_youngs_modulus_gpa": 21.247, "neighbours": {"Ge": {"Ge": {"number": 0.489, "median_distance_angstrom": 2.546}, "S": {"number": 0.111, "median_distance_angstrom": 2.302}, "Si": {"number": 0.094, "median_distance_angstrom": 2.425}, "Te": {"number": 2.85, "median_distance_angstrom": 2.69}}, "S": {"Ge": {"number": 0.417, "median_distance_angstrom": 2.302}, "Si": {"number": 1.583, "median_distance_angstrom": 2.144}}, "Si": {"Ge": {"number": 0.258, "median_distance_angstrom": 2.425}, "S": {"number": 1.152, "median_distance_angstrom": 2.144}, "Si": {"number": 0.273, "median_distance_angstrom": 2.352}, "Te": {"number": 2.318, "median_distance_angstrom": 2.522}}, "Te": {"Ge": {"number": 1.676, "median_distance_angstrom": 2.69}, "Si": {"number": 0.5, "median_distance_angstrom": 2.522}, "Te": {"number": 0.124, "median_distance_angstrom": 2.928}}}, "spectrum": {"note": "Near and below the gap it includes the defect states that so fast a quench leaves.", "photon_energy_ev": [0.2, 0.7, 1.2, 1.7, 2.2, 2.7, 3.2, 3.7], "epsilon_2": [0.0, 3.606, 4.802, 6.908, 8.715, 10.032, 11.56, 12.135]}, "notes_on_the_results": {"remarks": ["Cell 1 gave no response to a field. Its ε∞ was very uneven or far too large, as a level in the gap can make it, and is left out.", "Cell 3's response to a field is kept, but is doubtful. Its gap in r²SCAN is under 0.25 eV on the spectrum's finer mesh, and defect levels often inflate such a cell's ε∞, which here is 13.5.", "Where a cell's gap on that mesh is over 0.25 eV, ε∞ is 11.5, 12.4.", "HSE06's highest filled and lowest empty levels at Γ, which may be a defect's, lie 0.58, 1.01, 0.52, 0.57 eV apart in the cells. It puts the six levels on each side of the gap 0.33 eV further apart, on average, than r²SCAN does.", "The cells' own indices are 3.897, 3.738, 3.971, 3.775, and those cells' mean density is 4.817 g/cm³.", "These cells' mean spectrum absorbs at the index's wavelength (α is about 40,000 cm⁻¹), so that figure is the real part."]}, "run_times": ["melt and quench on a learned NEP in LAMMPS, and an anneal on PET-MAD-S 1.6, 6 runs (100 atoms): 842 to 1,146 s each on 4 vCPUs (AMD EPYC, Intel Xeon).", "r²SCAN+rVV10 relaxation in VASP, 6 runs (100 atoms): 516 to 2,302 s each on 16 vCPUs (AMD EPYC, Intel Xeon).", "r²SCAN response to a field in VASP, 4 runs (100 atoms): 3,343 to 5,955 s each on 16 vCPUs (AMD EPYC).", "r²SCAN+rVV10 force constants in VASP, 4 runs (100 atoms): 552 to 932 s each on 16 vCPUs (AMD EPYC, Intel Xeon).", "r²SCAN+rVV10 elastic constants in VASP, 6 runs (100 atoms): 986 to 2,489 s each on 16 vCPUs (AMD EPYC, Intel Xeon).", "HSE06 levels in VASP, 4 runs (100 atoms): 157 to 200 s each on 16 vCPUs (AMD EPYC, Intel Xeon).", "r²SCAN optical spectrum in VASP, 4 runs (100 atoms): 597 to 982 s each on 16 vCPUs (AMD EPYC, Intel Xeon)."]}